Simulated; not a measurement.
{"formula": "Fe3Ir4Al8", "space_group": "Pm-3m", "property": "plasma frequency and Fermi velocity", "method": {"name": "r²SCAN", "program": "The DFT code and BoltzTraP2 26.3.1", "known_error": "In our tests on 28 metals, its plasma frequencies missed the measured ones by 13% in the median and were mostly too high, most of all in the magnets Fe and FeSn, at 1.7 and 2.6 times the measured."}, "notes": ["BoltzTraP2 interpolated the bands from 417 irreducible k-points. The sums over the Fermi surface are at 300 K, without spin–orbit coupling. The plasma frequency is Drude's, unscreened. All electrons are taken to have one mean free path λ, which isn't calculated. Correlations that make electrons heavier are left out.", "These are the figures of the magnetic order that is given, and can change much with that order.", "The remaining notes are on the crystal's structure and ground state.", "r²SCAN puts the magnetic metals Cr, Fe and Co too low in energy beside many of their compounds, so one that has been made can seem unstable, most of all where that element is among its competing phases.", "r²SCAN can give a metal moments that are too large, or that the real one lacks, and can choose the wrong order."], "structure": {"cell": {"a": 5.86}, "sites": [["Fe", "3c", 0, 0.5, 0.5], ["Ir", "1b", 0.5, 0.5, 0.5], ["Ir", "3d", 0.5, 0, 0], ["Al", "8g", 0.252, 0.252, 0.252]], "relaxed_in": "r²SCAN", "starting_structure": "a guess, made by putting other elements into another crystal's structure, and relaxing or resizing it with learned potentials"}, "values": {"plasma_frequency_eV": 2.82, "rms_fermi_velocity_1e5_m_per_s": 3.53, "resistivity_times_mean_free_path_1e-16_ohm_m2": 22.7}, "ground_state": {"method": "r²SCAN", "program": "dft", "energy_above_hull_meV_per_atom": 18, "magnetic_order": "antiferromagnetic"}, "notes_on_the_results": {"notes": ["On their own k-mesh, these sums have 0.33 states per eV and atom at the Fermi level."]}, "run_times": {"this_property": ["r²SCAN single point with band energies, 8 runs (30 atoms, 6×6×6 k-mesh, spin-polarised): from 47 s (bands at 32 k-points) to 2.1 min (bands at 320 k-points) on 16 vCPUs (AMD EPYC), summing to 11 min.", "BoltzTraP2, band interpolation and Boltzmann transport, 4 runs (30 atoms, 18 bands): from 4 s (65 irreducible k-points) to 7 s (417 irreducible k-points) on 4 vCPUs (AMD EPYC), summing to 22 s.", "Together these used 3.0 vCPU-hours."]}}